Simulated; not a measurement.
{"formula": "Ti4CrRh3", "space_group": "P4/mmm", "property": "electric field gradients and quadrupole couplings", "method": {"name": "r²SCAN", "program": "dft", "known_error": "In our tests on 74 crystals, none a known magnet or with a U, 83 quadrupole couplings lay typically 10% from the measured ones, but small ones can be far off, and in four salts with nearly degenerate d orbitals Fe's Mössbauer splittings were mostly 1.6 to 3 times too large."}, "notes": ["The gradients are for atoms at rest. Vzz is the tensor's principal value of largest size. A coupling is the size of eQVzz/h, for the isotope's tabulated quadrupole moment Q (Stone, IAEA, INDC(NDS)-0833, 2021). A site's number counts its element's sites in the structure's order.", "The gradients are those of the magnetic state, whose order, uneven filling of the orbitals or slight distortion can give a site a gradient or an asymmetry that the structure's symmetry forbids. Where it makes a site's atoms differ, the largest is given. An NQR line leaves out the hyperfine field of that order, which would split it.", "The remaining notes are on the crystal's structure and ground state.", "r²SCAN puts the magnetic metals Cr, Fe and Co too low in energy beside many of their compounds, so one that has been made can seem unstable, most of all where that element is among its competing phases.", "r²SCAN can give a metal moments that are too large, or that the real one lacks, and can choose the wrong order."], "caution": "Some of these results are doubtful; see the notes after them.", "structure": {"cell": {"a": 3.085, "c": 12.2}, "sites": [["Ti", "2g", 0, 0, 0.1186], ["Ti", "2g", 0, 0, 0.3737], ["Cr", "1c", 0.5, 0.5, 0], ["Rh", "1d", 0.5, 0.5, 0.5], ["Rh", "2h", 0.5, 0.5, 0.2525]], "relaxed_in": "r²SCAN", "starting_structure": "a guess, made by putting other elements into a known structure and scaling its cell"}, "values": {"sites": {"Ti1": {"Vzz_1e21_V_per_m2": -0.25, "asymmetry": 0.0, "Vzz_axis": "along c (towards a neighbouring Ti)", "isotope": "49Ti", "quadrupole_coupling_size_MHz": 1.49, "highest_NQR_line_MHz": 0.318}, "Ti2": {"Vzz_1e21_V_per_m2": 0.9, "asymmetry": 0.0, "Vzz_axis": "along c", "isotope": "49Ti", "quadrupole_coupling_size_MHz": 5.37, "highest_NQR_line_MHz": 1.15}, "Cr": {"Vzz_1e21_V_per_m2": 4.07, "asymmetry": 0.0, "isotope": "53Cr", "quadrupole_coupling_size_MHz": 14.8, "highest_NQR_line_MHz": 7.38}, "Rh1": {"Vzz_1e21_V_per_m2": -2.6, "asymmetry": 0.0}, "Rh2": {"Vzz_1e21_V_per_m2": -3.92, "asymmetry": 0.0}}}, "ground_state": {"method": "r²SCAN", "program": "dft", "energy_above_hull_meV_per_atom": 32, "magnetic_order": "ferromagnetic", "kind_of_order_is_decided_in_this_method": false}, "notes_on_the_results": {"notes": ["At Cr, Rh1 and Rh2, a coarser mesh of k-points may change the gradient by up to a quarter, or by 0.04 × 10²¹ V/m² where it is small.", "The remaining notes are on the crystal's structure and ground state.", "The magnetic order is undecided, since the lowest states are too close to rank with confidence."]}, "run_times": {"this_property": ["r²SCAN single point with electric field gradients, 2 runs (8 atoms, spin-polarised): 45 s (1,734 k-points) and 66 s (3,380 k-points) on 16 vCPUs (AMD EPYC)."]}}